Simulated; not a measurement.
{"formula": "K3Bi2PuS6", "space_group": "C2/m", "property": "effective masses", "method": {"name": "r²SCAN+rVV10 without spin–orbit coupling or phonons, as the bare bands' conductivity masses, averaged over each edge's carriers at 300 K", "program": "The DFT code and BoltzTraP2 26.3.1"}, "notes": ["A carrier's mass is the harmonic mean over directions.", "The distance to the next band is the least at one k-point, among the states within 0.1 eV of the edge.", "The moments are held in their order, which a real crystal may have lost at 300 K. Another order, even of nearly the same energy, can halve or double a heavy mass.", "Values are capped at 50 mₑ. A heavier mass is only rough, and the interpolation's noise can make it far too light.", "In reality an actinide's 5f bands are much changed by spin–orbit coupling and by correlation, which are left out, so the figures for any edge that is made of them are only a rough guide.", "The remaining notes are on the crystal's structure and ground state.", "A partly filled 5f shell has several states in r²SCAN, and a calculation can end in one that is up to 0.1 eV per atom above the lowest, with another gap and another ranking of the magnetic orders.", "r²SCAN puts the filled 5f levels of plutonium too high and the empty ones too low, so the real gap may be much wider than r²SCAN's.", "The ground state's two gaps alone don't show whether spin–orbit coupling has inverted the bands.", "With spin–orbit coupling a gap in r²SCAN+rVV10 is usually too narrow, unless the bands are inverted, so it needn't be nearer the real one than the gap without.", "r²SCAN+rVV10 can choose the wrong magnetic order, or give one to a crystal that really has none."], "caution": "Some of these results are doubtful; see the notes after them.", "structure": {"cell": {"a": 7.156, "b": 12.364, "c": 7.662, "beta": 108.19}, "sites": [["K", "2a", 0, 0, 0], ["K", "4g", 0, 0.3312, 0], ["Bi", "4h", 0, 0.1665, 0.5], ["Pu", "2d", 0, 0.5, 0.5], ["S", "4i", 0.2389, 0, 0.713], ["S", "8j", 0.2359, 0.3348, 0.7104]], "relaxed_in": "r²SCAN+rVV10", "starting_structure": "a calculated one from the Alexandria database"}, "values": {"electron_mass_mₑ": 13, "electron_masses_by_direction_mₑ": {"along a": 5.5, "along b": 22, "normal to the ab plane": "over 50"}, "electron_density_of_states_mass_mₑ": 9.4, "effective_density_of_conduction_states_at_300_K_per_cm3": 7.3e+20, "distance_to_the_next_conduction_band_of_its_spin_eV": 0.0, "hole_mass_mₑ": "over 50", "hole_masses_by_direction_mₑ": {"along a": "over 50", "along b": "over 50", "normal to the ab plane": "over 50"}, "hole_density_of_states_mass_mₑ": 21, "effective_density_of_valence_states_at_300_K_per_cm3": 2.3e+21, "distance_to_the_next_valence_band_of_its_spin_eV": 0.2}, "ground_state": {"method": "r²SCAN+rVV10", "program": "dft", "energy_above_hull_meV_per_atom": 0, "magnetic_order": "antiferromagnetic"}, "notes_on_the_results": {"notes": ["Spin–orbit coupling, which is left out, takes much of r²SCAN+rVV10's gap, so the real masses may be far from these, and even several times lighter.", "Electrons: 5.55 mₑ along a, 21.9 along b and 1300 normal to the ab plane, with a harmonic mean of 13.2. Their density-of-states mass, with all bands and valleys, is 9.43 mₑ. At the edge's own wavevector, the next band of its spin lies 0.11 eV higher. Among the states within 0.1 eV of the edge, that vertical distance falls to zero.", "Holes: 190 mₑ along a, 5900 along b and 40000 normal to the ab plane, with a harmonic mean of 540. Their density-of-states mass, with all bands and valleys, is 20.5 mₑ. At the edge's own wavevector, the next band of its spin lies 0.24 eV lower. Among the states within 0.1 eV of the edge, that vertical distance falls to about 0.20 eV.", "HSE06 puts a band edge in another valley, so the masses may differ from these.", "The gap of these bands, 1.03 eV, is well under HSE06's, 2.72, so their edges may be other states than the real ones, or have other shapes.", "The magnetic cell is twice as large as the crystal's primitive cell. That folds the bands, so the next band can be the same one, brought from another wavevector.", "The remaining notes are on the crystal's structure and ground state.", "The ground state's moments on plutonium are the spins alone, without the orbital moments that spin–orbit coupling brings. The real moments on plutonium, and their order, may be quite different, or they may vanish."], "on_the_method": {"known_error": "We have no test on magnets or on bands as narrow as its electrons' and holes', whose masses depend strongly on the functional, and whose real carriers often hop as small polarons."}}, "run_times": {"this_property": ["r²SCAN+rVV10 single point with band energies, 5 runs (24 atoms, 64 k-points, spin-polarised): from 3.1 min (bands at 2 k-points) to 9.3 min (bands at 320 k-points) on 16 vCPUs, summing to 26 min.", "BoltzTraP2, band interpolation and Boltzmann transport (24 atoms, 14 bands, 150 irreducible k-points): 5 s on 4 vCPUs (Intel Xeon).", "Together these used 7.0 vCPU-hours."]}}